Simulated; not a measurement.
{"material": "amorphous Sc₁O₁.₂₉N₀.₁₄ on Si", "family": "amorphous insulators on silicon, germanium and other cubic channels", "design": {"channel": "Si", "host": "Sc", "guest": null, "share": 0.3, "nitrogen": 0.1}, "what": "one periodic stack of amorphous Sc₁O₁.₂₉N₀.₁₄ and Si(001), with two interfaces", "formula": "Sc49N9O76Si88", "method": "A stack is periodic, with two abrupt interfaces on Si(001), and has no native oxide, interlayer, hydrogen or fixed charge. The insulator has just enough extra anions to take the electrons of the faces' cut bonds. The insulator was melted and quenched between the faces by the learned potential PET-MAD, with every mass set to 25 u, under restraints that keep the channel whole, its back bonds free of anions, the anions apart and the film unpolarised. Then r²SCAN relaxed it for up to about eight steps at one k-point, with the channel's inner planes held, and lined up the two sides by the potentials at their atoms. The insulator's edges are medians over 6 cells of the glass alone, which PET-MAD quenched and r²SCAN relaxed. They are from PBE0 with 1/ε∞ of exact exchange, in one snapshot of PET-MAD's zero-point and 300 K vibrations. The channel's edges are HSE06's at r²SCAN's lattice, with the valence edge raised as spin–orbit coupling raises r²SCAN's. The code is our DFT code, but for the channel's lattice and spin–orbit shift and the glass's ε∞, which are VASP's.", "check_against_measurements": {"summary": "This method failed its check, against internal photoemission from one group on 12 channels and photoemission from seven groups on silicon. Between channels, a change in the insulator's conduction edge over the channel's valence edge was 0.68 eV off (root mean square), where 0.5 was allowed and predicting no change gives 0.70. A change of insulator was 0.69 eV off for electrons, against 0.64, and 0.87 for holes, against 0.92. Without silica, both were about twice as far off as predicting no change. Against internal photoemission, the conduction edges of insulators other than silica lay 0.5 eV too low on silicon, on average, and 0.5 eV too high on germanium. Barriers for holes were 0.7 eV too high on average, and Al₂O₃'s and HfO₂'s on silicon 0.9 to 2.3 eV too high. Nine of the alloy channels weren't compared, SiGe among them. The channel's gap, which the barrier for electrons subtracts, is unchecked, as are the density, the permittivity and the bonds.", "properties": {}}, "caveats": ["The potential feels no long-range field, and it sets where the ions near the interface end up, and so the interface's dipole. Melting eight pairs again in r²SCAN moved their mean barriers by up to 0.7 eV, and the standard errors leave that out.", "A stack has a gap if r²SCAN gives it over 0.3 eV at its one k-point. The others are averaged in, and the mean is unsound if they are the majority.", "By our own rule, a cell is partly crystallised if its cations' strongest Bragg peak is over half a perfect crystal's. Glassy ones have 0.15 to 0.4 of it, and some lie between.", "The hybrid's gaps of these glasses can miss those of real films by about 2 eV either way. Silica's is 9.9 eV against a measured 8.9 (Afanas'ev and Stesmans, 2000)."], "against_photoemission": "This very pair wasn't compared. In the check's Sc₂O₃ on Si, the insulator's conduction edge over the channel's valence edge is 0.33 eV below one group's measured value, and the barrier for holes is 0.51 eV above what follows from that group's gap of the insulator. Nitrogen moves the valence edge, and this design may miss by another amount.", "this_stack": {"electron_barrier_ev": 1.907, "hole_barrier_ev": 2.032, "r2scan_gap_at_one_k_point_ev": 0.487}, "mean_of_all_stacks": {"electron_barrier_ev": 1.734, "hole_barrier_ev": 2.204, "percent_with_a_gap": 80.0}, "partly_crystallised": false, "strongest_bragg_peak_of_the_cations": 0.229, "mean_atom_of_the_channel_faces": {"bonds_to_insulator_anions": 1.938, "bonds_to_insulator_cations": 0.125, "bonds_along_the_face": 0.0, "share_with_under_four_bonds": 0.062}, "largest_force_left_ev_angstrom": 0.125, "quench_ps": 14.1, "structure_from_learned_potential": {"lattice_angstrom": [[10.88, 0.0, 0.0], [0.0, 10.88, 0.0], [0.0, 0.0, 30.336]], "sites_fractional": [["Si", 0.9818, 0.9947, 0.4459], ["Si", 0.2754, 0.2609, 0.4567], ["Si", 0.9873, 0.4828, 0.4549], ["Si", 0.2646, 0.7592, 0.4374], ["Si", 0.4664, 0.9636, 0.4553], ["Si", 0.7689, 0.2824, 0.4467], ["Si", 0.4749, 0.4699, 0.4485], ["Si", 0.7754, 0.7828, 0.454], ["Si", 0.1267, 0.368, 0.4095], ["Si", 0.3752, 0.1191, 0.4089], ["Si", 0.1193, 0.8779, 0.4023], ["Si", 0.374, 0.6106, 0.4009], ["Si", 0.6201, 0.3754, 0.4019], ["Si", 0.8695, 0.1307, 0.4019], ["Si", 0.6208, 0.8727, 0.4086], ["Si", 0.8775, 0.6284, 0.4096], ["Si", 0.0032, 0.2516, 0.3597], ["Si", 0.2516, 0.0034, 0.3597], ["Si", 0.9964, 0.7466, 0.3596], ["Si", 0.2413, 0.4919, 0.359], ["Si", 0.4982, 0.2426, 0.3599], ["Si", 0.7431, 0.9985, 0.3601], ["Si", 0.5013, 0.7482, 0.3601], ["Si", 0.7506, 0.5055, 0.3607], ["Si", 0.125, 0.125, 0.3138], ["Si", 0.375, 0.375, 0.3138], ["Si", 0.125, 0.625, 0.3138], ["Si", 0.375, 0.875, 0.3138], ["Si", 0.625, 0.125, 0.3138], ["Si", 0.875, 0.375, 0.3138], ["Si", 0.625, 0.625, 0.3138], ["Si", 0.875, 0.875, 0.3138], ["Si", 0.0, 0.0, 0.269], ["Si", 0.25, 0.25, 0.269], ["Si", 0.0, 0.5, 0.269], ["Si", 0.25, 0.75, 0.269], ["Si", 0.5, 0.0, 0.269], ["Si", 0.75, 0.25, 0.269], ["Si", 0.5, 0.5, 0.269], ["Si", 0.75, 0.75, 0.269], ["Si", 0.125, 0.375, 0.2241], ["Si", 0.375, 0.125, 0.2241], ["Si", 0.125, 0.875, 0.2241], ["Si", 0.375, 0.625, 0.2241], ["Si", 0.625, 0.375, 0.2241], ["Si", 0.875, 0.125, 0.2241], ["Si", 0.625, 0.875, 0.2241], ["Si", 0.875, 0.625, 0.2241], ["Si", 0.0, 0.25, 0.1793], ["Si", 0.25, 0.0, 0.1793], ["Si", 0.0, 0.75, 0.1793], ["Si", 0.25, 0.5, 0.1793], ["Si", 0.5, 0.25, 0.1793], ["Si", 0.75, 0.0, 0.1793], ["Si", 0.5, 0.75, 0.1793], ["Si", 0.75, 0.5, 0.1793], ["Si", 0.125, 0.125, 0.1345], ["Si", 0.375, 0.375, 0.1345], ["Si", 0.125, 0.625, 0.1345], ["Si", 0.375, 0.875, 0.1345], ["Si", 0.625, 0.125, 0.1345], ["Si", 0.875, 0.375, 0.1345], ["Si", 0.625, 0.625, 0.1345], ["Si", 0.875, 0.875, 0.1345], ["Si", 0.0029, 0.0041, 0.0882], ["Si", 0.2471, 0.2521, 0.0887], ["Si", 0.9985, 0.5049, 0.0888], ["Si", 0.2554, 0.7463, 0.0892], ["Si", 0.5024, 0.0013, 0.0891], ["Si", 0.7544, 0.2442, 0.0882], ["Si", 0.504, 0.5019, 0.0881], ["Si", 0.7501, 0.7473, 0.0883], ["Si", 0.1318, 0.3906, 0.0442], ["Si", 0.3795, 0.1309, 0.0445], ["Si", 0.1368, 0.8792, 0.046], ["Si", 0.3908, 0.637, 0.042], ["Si", 0.6304, 0.3706, 0.0441], ["Si", 0.888, 0.1332, 0.0392], ["Si", 0.6257, 0.8736, 0.0443], ["Si", 0.8757, 0.6254, 0.0404], ["Si", 0.9994, 0.2915, 0.9949], ["Si", 0.286, 0.9819, 0.0007], ["Si", 0.9931, 0.777, 0.0007], ["Si", 0.276, 0.5014, 0.9992], ["Si", 0.4729, 0.2822, 0.9995], ["Si", 0.7749, 0.9767, 0.0028], ["Si", 0.4956, 0.7755, 0.9898], ["Si", 0.769, 0.4727, 0.9972], ["N", 0.3786, 0.8771, 0.9727], ["O", 0.0705, 0.2799, 0.9476], ["O", 0.67, 0.433, 0.7807], ["O", 0.4776, 0.2297, 0.8284], ["O", 0.2622, 0.9649, 0.5759], ["O", 0.0166, 0.0679, 0.4913], ["O", 0.119, 0.0802, 0.7619], ["Sc", 0.4154, 0.8743, 0.5509], ["Sc", 0.4882, 0.8024, 0.8919], ["N", 0.5468, 0.6359, 0.7495], ["Sc", 0.9338, 0.8919, 0.9129], ["O", 0.1543, 0.3639, 0.7851], ["Sc", 0.6459, 0.81, 0.7905], ["O", 0.8454, 0.4451, 0.7004], ["N", 0.6015, 0.1473, 0.6498], ["O", 0.8765, 0.3799, 0.462], ["Sc", 0.8293, 0.8335, 0.695], ["O", 0.0442, 0.5314, 0.5002], ["O", 0.7131, 0.0102, 0.956], ["Sc", 0.0302, 0.1228, 0.7029], ["Sc", 0.5497, 0.2898, 0.7644], ["Sc", 0.9138, 0.701, 0.8228], ["Sc", 0.3544, 0.3239, 0.5421], ["Sc", 0.5711, 0.0511, 0.7066], ["O", 0.6631, 0.9955, 0.7986], ["O", 0.6851, 0.182, 0.7381], ["O", 0.4151, 0.9595, 0.6891], ["Sc", 0.4451, 0.5078, 0.7088], ["O", 0.3581, 0.8522, 0.4642], ["O", 0.3167, 0.5984, 0.8172], ["O", 0.735, 0.9905, 0.5539], ["O", 0.2513, 0.4482, 0.5754], ["O", 0.358, 0.2169, 0.61], ["O", 0.2414, 0.1982, 0.5053], ["Sc", 0.513, 0.5465, 0.8074], ["Sc", 0.8346, 0.0928, 0.5193], ["Sc", 0.1151, 0.1291, 0.911], ["Sc", 0.0359, 0.2362, 0.8083], ["Sc", 0.2204, 0.3279, 0.6305], ["O", 0.873, 0.1654, 0.6592], ["O", 0.1782, 0.1927, 0.8523], ["O", 0.9796, 0.4582, 0.6058], ["Sc", 0.8192, 0.5677, 0.6141], ["N", 0.9476, 0.6979, 0.5857], ["O", 0.1173, 0.5144, 0.8664], ["Sc", 0.0084, 0.4126, 0.7263], ["Sc", 0.6054, 0.7897, 0.6381], ["O", 0.3727, 0.3886, 0.9886], ["Sc", 0.7491, 0.0734, 0.616], ["N", 0.8567, 0.5702, 0.8743], ["N", 0.5699, 0.7271, 0.9439], ["O", 0.0807, 0.3051, 0.6763], ["O", 0.0116, 0.8031, 0.6769], ["Sc", 0.3058, 0.3111, 0.8223], ["Sc", 0.7051, 0.3418, 0.5553], ["Sc", 0.8136, 0.0822, 0.7705], ["O", 0.2728, 0.8116, 0.7363], ["O", 0.1277, 0.5645, 0.7297], ["O", 0.4896, 0.9808, 0.8788], ["O", 0.5714, 0.3803, 0.6984], ["Sc", 0.978, 0.4461, 0.9023], ["N", 0.0911, 0.765, 0.7992], ["O", 0.6901, 0.7073, 0.5901], ["O", 0.5872, 0.7062, 0.8462], ["Sc", 0.5719, 0.0728, 0.9261], ["O", 0.1998, 0.0642, 0.6768], ["Sc", 0.136, 0.5455, 0.7983], ["O", 0.7536, 0.5081, 0.5506], ["O", 0.895, 0.9867, 0.7261], ["O", 0.0521, 0.767, 0.9503], ["Sc", 0.2832, 0.0169, 0.7351], ["O", 0.8915, 0.3922, 0.9785], ["Sc", 0.0744, 0.5652, 0.5654], ["O", 0.5234, 0.3584, 0.5663], ["O", 0.5026, 0.2315, 0.9498], ["Sc", 0.954, 0.2823, 0.6156], ["Sc", 0.7335, 0.5723, 0.7322], ["Sc", 0.6866, 0.6068, 0.9015], ["O", 0.8803, 0.8739, 0.9851], ["O", 0.5557, 0.5504, 0.4814], ["O", 0.7345, 0.751, 0.5042], ["O", 0.6202, 0.4658, 0.8632], ["O", 0.9921, 0.9567, 0.5737], ["O", 0.467, 0.8581, 0.7849], ["Sc", 0.0938, 0.9628, 0.8163], ["Sc", 0.2959, 0.7854, 0.8064], ["O", 0.1981, 0.6868, 0.5995], ["Sc", 0.3535, 0.0362, 0.6316], ["O", 0.3646, 0.44, 0.6524], ["O", 0.7196, 0.2261, 0.4935], ["O", 0.7223, 0.3702, 0.6234], ["O", 0.694, 0.4961, 0.9531], ["Sc", 0.6204, 0.6268, 0.5342], ["O", 0.9395, 0.0747, 0.9204], ["O", 0.31, 0.7537, 0.883], ["O", 0.935, 0.2421, 0.7505], ["O", 0.108, 0.2171, 0.5897], ["O", 0.9313, 0.0763, 0.8239], ["O", 0.8513, 0.8366, 0.8611], ["O", 0.7718, 0.8982, 0.6351], ["O", 0.4129, 0.4132, 0.7695], ["O", 0.4389, 0.1245, 0.7519], ["Sc", 0.2139, 0.8456, 0.9286], ["O", 0.8384, 0.2057, 0.57], ["O", 0.4497, 0.688, 0.5598], ["O", 0.2082, 0.0303, 0.957], ["O", 0.2809, 0.9714, 0.811], ["O", 0.4925, 0.9159, 0.6062], ["O", 0.3675, 0.4042, 0.8749], ["O", 0.8034, 0.7291, 0.7656], ["Sc", 0.4743, 0.0346, 0.8141], ["Sc", 0.106, 0.7423, 0.7283], ["Sc", 0.746, 0.2908, 0.6861], ["Sc", 0.5334, 0.323, 0.8861], ["Sc", 0.3521, 0.5993, 0.6074], ["Sc", 0.2779, 0.5602, 0.8882], ["O", 0.4527, 0.6764, 0.663], ["N", 0.3783, 0.3704, 0.474], ["Sc", 0.4561, 0.7883, 0.7189], ["Sc", 0.8052, 0.4402, 0.828], ["O", 0.6607, 0.1841, 0.8864], ["O", 0.873, 0.8994, 0.4647], ["Sc", 0.5193, 0.3121, 0.6329], ["O", 0.6328, 0.8702, 0.7097], ["O", 0.2335, 0.5609, 0.9528], ["O", 0.9385, 0.5191, 0.7876], ["O", 0.4971, 0.9883, 0.5061], ["Sc", 0.1265, 0.0734, 0.5501], ["Sc", 0.822, 0.827, 0.5663], ["N", 0.9164, 0.3127, 0.8593], ["Sc", 0.0671, 0.8172, 0.612], ["O", 0.1059, 0.9361, 0.885], ["O", 0.7509, 0.6651, 0.6735], ["Sc", 0.8367, 0.1527, 0.8759]]}, "structure_after_r2scan": {"lattice_angstrom": [[10.88, 0.0, 0.0], [0.0, 10.88, 0.0], [0.0, 0.0, 30.336]], "sites_fractional": [["Si", 0.9757, 0.9932, 0.447], ["Si", 0.269, 0.2587, 0.4558], ["Si", 0.9818, 0.4816, 0.4539], ["Si", 0.2722, 0.7674, 0.4301], ["Si", 0.4681, 0.9657, 0.4539], ["Si", 0.767, 0.279, 0.4469], ["Si", 0.4721, 0.4633, 0.4487], ["Si", 0.7714, 0.7793, 0.4538], ["Si", 0.1228, 0.3674, 0.4098], ["Si", 0.3729, 0.1194, 0.4088], ["Si", 0.1122, 0.8789, 0.4022], ["Si", 0.3739, 0.6055, 0.4004], ["Si", 0.6181, 0.3719, 0.4022], ["Si", 0.8686, 0.1293, 0.402], ["Si", 0.6207, 0.8721, 0.4082], ["Si", 0.8738, 0.627, 0.4094], ["Si", 0.002, 0.2509, 0.3594], ["Si", 0.2513, 0.0022, 0.3596], ["Si", 0.9935, 0.7443, 0.3591], ["Si", 0.2387, 0.4894, 0.3585], ["Si", 0.4968, 0.2416, 0.3594], ["Si", 0.7432, 0.9976, 0.3597], ["Si", 0.5003, 0.7484, 0.3598], ["Si", 0.7483, 0.5031, 0.3606], ["Si", 0.125, 0.125, 0.3138], ["Si", 0.375, 0.375, 0.3138], ["Si", 0.125, 0.625, 0.3138], ["Si", 0.375, 0.875, 0.3138], ["Si", 0.625, 0.125, 0.3138], ["Si", 0.875, 0.375, 0.3138], ["Si", 0.625, 0.625, 0.3138], ["Si", 0.875, 0.875, 0.3138], ["Si", 0.0, 0.0, 0.269], ["Si", 0.25, 0.25, 0.269], ["Si", 0.0, 0.5, 0.269], ["Si", 0.25, 0.75, 0.269], ["Si", 0.5, 0.0, 0.269], ["Si", 0.75, 0.25, 0.269], ["Si", 0.5, 0.5, 0.269], ["Si", 0.75, 0.75, 0.269], ["Si", 0.125, 0.375, 0.2241], ["Si", 0.375, 0.125, 0.2241], ["Si", 0.125, 0.875, 0.2241], ["Si", 0.375, 0.625, 0.2241], ["Si", 0.625, 0.375, 0.2241], ["Si", 0.875, 0.125, 0.2241], ["Si", 0.625, 0.875, 0.2241], ["Si", 0.875, 0.625, 0.2241], ["Si", 0.0, 0.25, 0.1793], ["Si", 0.25, 0.0, 0.1793], ["Si", 0.0, 0.75, 0.1793], ["Si", 0.25, 0.5, 0.1793], ["Si", 0.5, 0.25, 0.1793], ["Si", 0.75, 0.0, 0.1793], ["Si", 0.5, 0.75, 0.1793], ["Si", 0.75, 0.5, 0.1793], ["Si", 0.125, 0.125, 0.1345], ["Si", 0.375, 0.375, 0.1345], ["Si", 0.125, 0.625, 0.1345], ["Si", 0.375, 0.875, 0.1345], ["Si", 0.625, 0.125, 0.1345], ["Si", 0.875, 0.375, 0.1345], ["Si", 0.625, 0.625, 0.1345], ["Si", 0.875, 0.875, 0.1345], ["Si", 0.0011, 0.0052, 0.0885], ["Si", 0.2469, 0.2523, 0.0895], ["Si", 0.9998, 0.5038, 0.0894], ["Si", 0.2556, 0.7463, 0.089], ["Si", 0.5035, 0.0, 0.0891], ["Si", 0.7533, 0.2445, 0.0883], ["Si", 0.5028, 0.5023, 0.0879], ["Si", 0.7494, 0.749, 0.0883], ["Si", 0.1318, 0.3885, 0.0446], ["Si", 0.379, 0.1314, 0.0458], ["Si", 0.1358, 0.8813, 0.0468], ["Si", 0.3903, 0.6375, 0.0407], ["Si", 0.6285, 0.3701, 0.0442], ["Si", 0.8858, 0.1335, 0.0389], ["Si", 0.625, 0.8734, 0.0425], ["Si", 0.8781, 0.6273, 0.0419], ["Si", 0.997, 0.2922, 0.9958], ["Si", 0.2836, 0.9854, 0.0018], ["Si", 0.9928, 0.7795, 0.002], ["Si", 0.2748, 0.4984, 0.9997], ["Si", 0.4712, 0.2797, 0.9996], ["Si", 0.7731, 0.9795, 0.0012], ["Si", 0.4931, 0.7775, 0.988], ["Si", 0.7702, 0.4767, 0.0003], ["N", 0.3785, 0.8836, 0.9741], ["O", 0.0628, 0.2793, 0.9476], ["O", 0.6468, 0.4263, 0.7812], ["O", 0.4542, 0.2221, 0.8272], ["O", 0.2673, 0.9672, 0.5735], ["O", 0.0097, 0.0646, 0.4927], ["O", 0.0842, 0.069, 0.7658], ["Sc", 0.4106, 0.8692, 0.5489], ["Sc", 0.4797, 0.7941, 0.8849], ["N", 0.5242, 0.6295, 0.748], ["Sc", 0.9378, 0.8886, 0.9134], ["O", 0.13, 0.3565, 0.784], ["Sc", 0.6173, 0.7998, 0.782], ["O", 0.8264, 0.4392, 0.699], ["N", 0.5578, 0.1294, 0.6495], ["O", 0.872, 0.3784, 0.4626], ["Sc", 0.81, 0.8268, 0.6957], ["O", 0.0375, 0.5329, 0.4994], ["O", 0.7118, 0.0135, 0.9539], ["Sc", 0.9999, 0.1136, 0.7054], ["Sc", 0.5242, 0.2821, 0.764], ["Sc", 0.8924, 0.693, 0.8197], ["Sc", 0.3385, 0.3209, 0.5422], ["Sc", 0.5458, 0.0396, 0.71], ["O", 0.6303, 0.9855, 0.793], ["O", 0.6597, 0.1769, 0.7376], ["O", 0.3885, 0.9529, 0.6882], ["Sc", 0.4203, 0.4994, 0.7088], ["O", 0.3587, 0.8525, 0.4611], ["O", 0.2971, 0.5909, 0.8171], ["O", 0.7254, 0.984, 0.5542], ["O", 0.2312, 0.4429, 0.5754], ["O", 0.3389, 0.2157, 0.6074], ["O", 0.2323, 0.1958, 0.5042], ["Sc", 0.4946, 0.5395, 0.8069], ["Sc", 0.8267, 0.0886, 0.5207], ["Sc", 0.1114, 0.1278, 0.9118], ["Sc", 0.0155, 0.226, 0.8089], ["Sc", 0.1994, 0.3198, 0.6302], ["O", 0.8444, 0.1559, 0.66], ["O", 0.1618, 0.194, 0.8525], ["O", 0.9607, 0.4481, 0.6048], ["Sc", 0.8069, 0.5635, 0.6144], ["N", 0.9334, 0.6899, 0.5875], ["O", 0.1021, 0.5051, 0.8669], ["Sc", 0.9905, 0.4042, 0.727], ["Sc", 0.5928, 0.7761, 0.6387], ["O", 0.3735, 0.3881, 0.9878], ["Sc", 0.7187, 0.0662, 0.6163], ["N", 0.8404, 0.5718, 0.8733], ["N", 0.5591, 0.7324, 0.9396], ["O", 0.0562, 0.2967, 0.676], ["O", 0.9884, 0.7961, 0.6777], ["Sc", 0.2843, 0.3098, 0.8224], ["Sc", 0.6863, 0.3343, 0.5553], ["Sc", 0.7851, 0.0789, 0.7732], ["O", 0.2461, 0.8054, 0.7351], ["O", 0.111, 0.5534, 0.7292], ["O", 0.4698, 0.9739, 0.878], ["O", 0.5519, 0.3764, 0.6986], ["Sc", 0.9615, 0.4444, 0.9032], ["N", 0.072, 0.7481, 0.798], ["O", 0.6802, 0.7023, 0.5896], ["O", 0.5809, 0.6965, 0.8414], ["Sc", 0.5559, 0.0576, 0.9271], ["O", 0.1615, 0.0576, 0.6811], ["Sc", 0.1151, 0.5383, 0.7991], ["O", 0.7394, 0.4997, 0.5532], ["O", 0.8629, 0.9801, 0.7287], ["O", 0.0535, 0.767, 0.9517], ["Sc", 0.2507, 0.01, 0.7352], ["O", 0.8887, 0.3937, 0.98], ["Sc", 0.0602, 0.5568, 0.5655], ["O", 0.5052, 0.3585, 0.5662], ["O", 0.497, 0.2231, 0.95], ["Sc", 0.9354, 0.2717, 0.6169], ["Sc", 0.7101, 0.5626, 0.7306], ["Sc", 0.6707, 0.5979, 0.902], ["O", 0.8785, 0.8742, 0.9852], ["O", 0.5555, 0.5415, 0.4813], ["O", 0.7297, 0.7445, 0.5038], ["O", 0.6054, 0.4546, 0.8652], ["O", 0.9869, 0.9461, 0.5732], ["O", 0.4379, 0.8473, 0.784], ["Sc", 0.0541, 0.9445, 0.8196], ["Sc", 0.27, 0.779, 0.8062], ["O", 0.1829, 0.6815, 0.5995], ["Sc", 0.3755, 0.0361, 0.6285], ["O", 0.3443, 0.4323, 0.6523], ["O", 0.7147, 0.223, 0.4935], ["O", 0.6937, 0.3505, 0.6242], ["O", 0.6965, 0.508, 0.9565], ["Sc", 0.6115, 0.6217, 0.5341], ["O", 0.9383, 0.07, 0.9214], ["O", 0.2999, 0.7476, 0.883], ["O", 0.9081, 0.239, 0.7516], ["O", 0.0888, 0.2101, 0.5894], ["O", 0.9009, 0.0783, 0.8265], ["O", 0.8878, 0.8493, 0.854], ["O", 0.7536, 0.8937, 0.6362], ["O", 0.3899, 0.4074, 0.7687], ["O", 0.4108, 0.117, 0.7517], ["Sc", 0.2157, 0.847, 0.9296], ["O", 0.8175, 0.198, 0.5718], ["O", 0.4378, 0.6817, 0.5588], ["O", 0.2071, 0.0334, 0.9578], ["O", 0.2516, 0.9619, 0.8108], ["O", 0.4938, 0.9071, 0.604], ["O", 0.3541, 0.4003, 0.8743], ["O", 0.7822, 0.7212, 0.762], ["Sc", 0.4429, 0.0248, 0.8133], ["Sc", 0.084, 0.7297, 0.728], ["Sc", 0.7272, 0.2867, 0.6878], ["Sc", 0.5158, 0.3087, 0.8848], ["Sc", 0.3364, 0.5921, 0.6056], ["Sc", 0.2624, 0.5548, 0.8884], ["O", 0.4321, 0.6685, 0.6613], ["N", 0.3706, 0.3683, 0.4736], ["Sc", 0.4236, 0.7808, 0.7158], ["Sc", 0.7861, 0.4351, 0.8282], ["O", 0.6408, 0.1677, 0.884], ["O", 0.8685, 0.8956, 0.4651], ["Sc", 0.4999, 0.3087, 0.633], ["O", 0.605, 0.8576, 0.7091], ["O", 0.227, 0.5563, 0.9536], ["O", 0.9171, 0.5132, 0.7868], ["O", 0.4954, 0.9856, 0.5052], ["Sc", 0.1219, 0.067, 0.5508], ["Sc", 0.8109, 0.8217, 0.5665], ["N", 0.8966, 0.312, 0.8611], ["Sc", 0.0528, 0.8094, 0.6137], ["O", 0.1058, 0.9358, 0.8865], ["O", 0.7285, 0.6577, 0.6725], ["Sc", 0.8217, 0.152, 0.8815]]}, "definitions": "The barrier for holes is the channel's valence edge less the insulator's, and that for electrons is the insulator's conduction edge less the channel's. By our own rule, the glass's valence edge passes over one filled level for every 20 anions, which in oxides usually puts it 0.2 to 0.7 eV under the highest, and with nitrogen can put it further. Its conduction edge passes over up to as many empty levels that are spread over fewer than ten atoms.", "run_times": ["r²SCAN and HSE06 on the channel's crystal in our DFT code (8 atoms): 26 s on 16 vCPUs (Intel Xeon).", "melt, quench and vibrations of the glass with PET-MAD, 6 runs (107 atoms): 2,250 to 2,379 s each on 4 vCPUs (AMD EPYC).", "r²SCAN relaxation of the glass in our DFT code, 6 runs (107 atoms): 133 to 619 s each on 16 vCPUs (AMD EPYC, Intel Xeon).", "levels of the glass in our DFT code, once with HSE06 and twice with dielectric-dependent PBE0, 6 runs (107 atoms): 190 to 621 s each on 16 vCPUs (AMD EPYC, Intel Xeon).", "melt and quench of the insulator on the channel with PET-MAD, 10 runs (222 atoms): 523 to 1,394 s each on 16 vCPUs (AMD EPYC, Intel Xeon).", "r²SCAN relaxation of the stack in our DFT code, 10 runs (222 atoms): 98 to 248 s each on 16 vCPUs (AMD EPYC, Intel Xeon)."]}